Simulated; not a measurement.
{"formula": "CuGaS2", "space_group": "I-42d", "property": "relaxed structure and ground state", "method": {"name": "PBE+D3", "program": "dft", "in_general": "The crystal is relaxed with density functional theory in a plane-wave PAW code, using PBE+D3, with spin. That is PBE, a GGA functional, with the D3(BJ) correction for dispersion forces. DFT starts from a learned potential's guess (PET-MAD or PET-OMat) where that lies near the starting structure, and from the starting structure too where the guess goes far. A few collinear magnetic orders are tried wherever a moment survives, and the relaxation keeps the starting symmetry unless such an order lowers it. All this is at 0 K, for perfectly ordered crystals, without zero-point energy, spin–orbit coupling or a Hubbard U."}, "values": {"volume_Å3_per_atom": 18.46, "density_g_per_cm3": 4.44, "formation_energy_eV_per_atom": -0.595, "band_gap_eV": 0.84, "least_direct_gap_eV": 0.84, "magnetic_order": "none"}, "structure": {"cell": {"a": 5.302, "c": 10.506}, "sites": [["Cu", "4a", 0, 0, 0], ["Ga", "4b", 0, 0, 0.5], ["S", "8d", 0.247, 0.25, 0.125]], "relaxed_in": "PBE+D3", "starting_structure": "a measured one from the Crystallography Open Database", "before_relaxation": {"space_group": "I-42d", "cell": {"a": 5.347, "c": 10.474}, "sites": [["Cu", "4a", 0, 0, 0], ["Ga", "4b", 0, 0, 0.5], ["S", "8d", 0.2538, 0.25, 0.125]]}}, "measured": ["Measured at an unlisted temperature: a = 5.347 Å and c = 10.474 Å (Abrahams and Bernstein, The Journal of Chemical Physics, 1973; COD 9009886). The relaxed volume is 1.4% smaller. In the measured cell, the relaxed fractional coordinates put every atom within 0.04 Å of its measured place."], "notes_on_the_results": {"notes": ["Relaxed CuGaS₂: space group I-42d, 8 atoms in the primitive cell, 18.46 Å³ per atom, 4.44 g/cm³", "Neighbours: Cu has 4 S at 2.28 Å [CuS₄ tetrahedron]. Ga has 4 S at 2.30 Å [GaS₄ tetrahedron]. S has 2 Cu at 2.28 Å and 2 Ga at 2.30 Å. The shortest Cu–Cu distance is 3.73 Å, Cu–Ga 3.73 Å and Ga–Ga 3.73 Å.", "Formation energy: −0.595 eV per atom, from fcc Cu (space group Fm-3m), α-Ga (space group Cmce) and orthorhombic S₈ (space group Fddd).", "Magnetism: no moments survive from a start with parallel spins.", "Band gap (PBE+D3): 0.84 eV, direct, at Γ."]}, "run_times": {"this_calculation": ["PBE+D3 single point, 3 runs (8 atoms): from 12 s (256 k-points) to 24 s (75 k-points, spin-polarised) on 4 vCPUs (Intel Xeon), summing to 48 s.", "PBE+D3 relaxation (8 atoms, 147 k-points, 5 steps): 38 s on 4 vCPUs (Intel Xeon).", "PBE+D3 single point with band energies, 2 runs (8 atoms, 147 k-points): 11 s (bands at 3 k-points) and 14 s (bands at 90 k-points) on 4 vCPUs (Intel Xeon).", "s-dftd3, D3 dispersion energies at several volumes (8 atoms): 1 s on 4 vCPUs (AMD EPYC).", "Together these used 7.5 vCPU-minutes."]}}